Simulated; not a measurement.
{"formula": "Mn2PdCuN", "space_group": "P4/mmm", "property": "relaxed structure and formation energy", "method": {"name": "r²SCAN", "program": "dft", "known_error": "On magnetic metals in our tests, it missed measured formation enthalpies by 0.08 eV per atom and volumes by 2% on average. Its competing phases and elements may have used any of our builds. Put on one zero, their energies agreed within 0.13 meV per atom in nine of ten, but about one magnetic run in fifty ended in another state."}, "notes": ["A learned potential took the relaxation's first steps, and DFT finished it. No distortion of lower symmetry was looked for, except any that an order of spins or orbitals brings, so the crystal may be unstable against one.", "The hull is built from a list of measured and predicted phases of these elements, in the same method. Most of those were relaxed by a learned potential and then loosely by DFT, which in a few left the potential's cell as it was.", "In our tests the cohesive energies of 22 transition metals missed by 0.4 eV per atom on average, and a compound carries its elements' errors in proportion.", "The states at the Fermi level are averaged over about 0.1 eV.", "Our list of phases has no other structure of this formula, so none was compared.", "r²SCAN can give a metal moments that are too large, or that the real one lacks, and can choose the wrong order.", "r²SCAN's large moments on Mn made several metals' volumes over 5% too large in our tests."], "structure": {"cell": {"a": 3.983, "c": 3.857}, "sites": [["Mn", "2e", 0, 0.5, 0.5], ["Pd", "1a", 0, 0, 0], ["Cu", "1c", 0.5, 0.5, 0], ["N", "1d", 0.5, 0.5, 0.5]], "relaxed_in": "r²SCAN", "before_relaxation": {"source": "a calculated one from the Alexandria database", "space_group": "P4/mmm", "cell": {"a": 3.949, "c": 3.932}, "sites": [["Mn", "2e", 0, 0.5, 0.5], ["Pd", "1a", 0, 0, 0], ["Cu", "1c", 0.5, 0.5, 0], ["N", "1d", 0.5, 0.5, 0.5]]}}, "values": {"formation_energy_eV_per_atom": -0.377, "energy_above_hull_meV_per_atom": 76, "cohesive_energy_eV_per_atom": 4.23, "band_gap_eV": 0.0, "states_at_fermi_level_per_eV_per_atom": 0.27, "unenhanced_sommerfeld_coefficient_mJ_per_K2_per_mol_of_atoms": 0.65, "density_g_per_cm3": 7.98, "volume_Å3_per_atom": 12.24, "magnetic_order": "antiferromagnetic", "kind_of_order_is_decided_in_this_method": true, "net_moment_μB_per_formula_unit": 0.0, "dimensions_of_bonding": 3, "is_polar": false, "nearest_neighbours_Å": {"Cu–N": 1.93, "Mn–N": 1.99, "Mn–Pd": 2.77}, "neighbours": {"Mn": "2 N at 1.99 Å (180° apart), 4 Pd at 2.77 Å, 4 Cu at 2.77 Å and 4 Mn at 2.82 Å", "Pd": "8 Mn at 2.77 Å and 4 Cu at 2.82 Å [cuboctahedron]", "Cu": "2 N at 1.93 Å (180° apart), 8 Mn at 2.77 Å and 4 Pd at 2.82 Å", "N": "2 Cu at 1.93 Å and 4 Mn at 1.99 Å [NCu₂Mn₄ octahedron]"}, "shortest_distances_of_other_pairs_Å": {"Pd–Pd": 3.86, "Cu–Cu": 3.86}, "lowest_mixture_of_other_formulas": [{"formula": "MnN", "space_group": "Fm-3m", "share_of_atoms": 0.4, "formation_energy_eV_per_atom": -0.587, "structure_is_from": "the Materials Project"}, {"formula": "MnPd", "space_group": "P4/mmm", "share_of_atoms": 0.4, "formation_energy_eV_per_atom": -0.544, "structure_is_from": "the Materials Project"}, {"formula": "Cu", "share_of_atoms": 0.2}], "energy_above_that_mixture_meV_per_atom": 76}, "notes_on_the_results": {"notes": ["The formation energy is relative to antiferromagnetic δ-Mn (lower in r²SCAN than its usual form), fcc Pd (ferromagnetic in r²SCAN, unlike the real metal; the moments lower that metal by about 10 meV per Pd atom), fcc Cu and N₂ molecules.", "It has no gap, as the valence and conduction bands overlap, by at least 0.54 eV."]}, "run_times": {"relaxation_and_ground_state": ["The learned potential PET-OMat, first guess at the structure, which DFT may not use (5 atoms): 9 s on 4 vCPUs (AMD EPYC).", "r²SCAN single point, 12 runs (spin-polarised): from 7 s (5 atoms, 150 k-points) to 19 s (10 atoms, 300 k-points, light settings) on 4 vCPUs, summing to 2.5 min.", "r²SCAN single point, 6 runs (spin-polarised): from 7 s (20 atoms, 160 k-points, light settings) to 51 s (20 atoms, 500 k-points) on 16 vCPUs, summing to 2.4 min.", "r²SCAN relaxation (5 atoms, 600 k-points, spin-polarised, 6 steps): 24 s on 4 vCPUs (Intel Xeon).", "r²SCAN relaxation, 4 runs (spin-polarised): from 12 s (5 atoms, 588 k-points, 6 steps) to 51 s (20 atoms, 192 k-points, 7 steps) on 16 vCPUs (Intel Xeon), summing to 2.0 min.", "r²SCAN single point with band energies, 4 runs (20 atoms, 500 k-points, spin-polarised): from 19 s (bands at 10 k-points) to 1.8 min (bands at 314 k-points) on 16 vCPUs, summing to 3.4 min.", "Together these used 2.3 vCPU-hours."]}}